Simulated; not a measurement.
{"formula": "ScTiCuGa", "space_group": "F-43m", "property": "magnetic ground state among collinear orders", "method": {"name": "r²SCAN", "program": "dft", "known_error": "On metals with no moment on V to Ni or in an f shell in our tests, it told rightly whether a magnet has a net moment or is an antiferromagnet in 4 of 7, gave moments to 7 of 18 that have no magnetic order, and made weak magnets' moments several times too large. Its competing phases and elements may have used any of our builds. Put on one zero, their energies agreed within 0.13 meV per atom in nine of ten, but about one magnetic run in fifty ended in another state."}, "notes": ["The moments are spins alone, and a site's is that within a sphere whose radius is about 0.4 of its atom's shortest bond.", "r²SCAN can give a metal moments that are too large, or that the real one lacks, and can choose the wrong order."], "caution": "Some of these results are doubtful; see the notes after them.", "structure": {"cell": {"a": 6.417}, "sites": [["Sc", "4a", 0, 0, 0], ["Ti", "4b", 0.5, 0.5, 0.5], ["Cu", "4c", 0.25, 0.25, 0.25], ["Ga", "4d", 0.75, 0.75, 0.75]], "relaxed_in": "r²SCAN", "starting_structure": "a calculated one from the Open Quantum Materials Database"}, "values": {"magnetic_order": "antiferromagnetic", "kind_of_order_is_decided_in_this_method": true, "net_moment_μB_per_formula_unit": 0.0, "site_moments_μB": {"Ti": [1.0, -1.0]}, "list_of_orders": [{"order": "parallel spins (0.8 μB on Ti)", "energy_meV_per_magnetic_atom": 0}, {"order": "the ground state's order (spins opposed in 2/3 of the Ti–Ti pairs at 4.53 Å and none at 6.41 Å)", "energy_meV_per_magnetic_atom": 2.3}, {"order": "spins opposed in 2/3 of the Ti–Ti pairs at 4.53 Å and 1/3 at 6.41 Å", "energy_meV_per_magnetic_atom": 9.4}, {"order": "spins opposed in 1/3 of the Ti–Ti pairs at 4.53 Å and 1/3 at 6.41 Å", "energy_meV_per_magnetic_atom": 24}]}, "ground_state": {"method": "r²SCAN", "program": "dft", "energy_above_hull_meV_per_atom": 80}, "notes_on_the_results": {"notes": ["By their coarse meshes of k-points, the list's energies can be several meV off.", "Spins are opposed in 2/3 of the Ti–Ti pairs at 4.54 Å and in none at 6.42 Å. The spins form alternating (100) layers, 3.2 Å apart.", "This is the lowest state found from six collinear starts. The list's distances and energies, per Ti, are from rougher runs with fewer k-points, on the structure relaxed from parallel spins. With the two compared states relaxed and with the full k-points, this state lies 6.0 meV per Ti below parallel spins. The list leaves out further states, from +29 up.", "In its magnetic order, a distortion strains the crystal by up to 1.4%, which is averaged out in the structure that is given."]}}